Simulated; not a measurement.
{"formula": "Au6InO8Cl", "space_group": "Fm-3m", "property": "Mössbauer parameters", "of": {"nucleus": "197Au"}, "method": {"name": "r²SCAN", "program": "dft", "known_error": "Those of linear gold(I) were 11 to 38% too small, and those of square-planar gold(III) up to 1.9 mm/s off, most of all where the measured one is near zero."}, "notes": ["Spin–orbit coupling is left out, which can move the gradients at and beside Au and In. In our tests it moved some heavy elements' by next to nothing, and Bi's in Bi₂Se₃ by over half."], "structure": {"cell": {"a": 9.898}, "sites": [["Au", "24d", 0, 0.25, 0.25], ["In", "4a", 0, 0, 0], ["O", "32f", 0.137, 0.137, 0.137], ["Cl", "4b", 0.5, 0.5, 0.5]], "relaxed_in": "r²SCAN", "starting_structure": "a calculated one, made by putting other elements into a structure from the Materials Project or the Crystallography Open Database and relaxing it with the learned potential PET-OMat"}, "values": {"sites": {"Au": {"isomer_shift_mm_per_s": null, "quadrupole_splitting_mm_per_s": 1.58, "Vzz_1e21_V_per_m2": 14.4, "asymmetry": 0.49, "Vzz_axis": "along ⟨110⟩"}}}, "ground_state": {"method": "r²SCAN", "program": "dft", "energy_above_hull_meV_per_atom": 91, "magnetic_order": "none"}, "notes_on_the_results": {"notes": ["The parameters are for atoms at rest. Velocities are for the γ ray of 77.3 keV. The splitting has the sign of eQVzz, for the ground level's tabulated quadrupole moment Q of +547 mb (Stone, IAEA, INDC(NDS)-0833, 2021).", "At Au the isomer shift comes out as −1.15 mm/s.", "By Löwdin's projections in the DFT code, Au's d orbitals hold 9.21 electrons, and dxy + dx²−y² − (dxz + dyz)/2 − dz² is −0.50, with z along the axis of Vzz. These counts move charge from anions to cations, so they compare only between sites with like neighbours, and to about 0.03 electron. A positive imbalance makes Vzz more positive, but uneven p orbitals, which aren't counted, often outweigh it.", "The isomer shift is against a source in Pt, from the density at the nucleus by a straight line that is fitted to the measured shifts of 12 sites. It misses those by nearly a fifth of their range, so the shift isn't given as a value.", "The remaining notes are on the crystal's structure and ground state.", "Spin–orbit coupling takes the ground state's density of states at the Fermi level from 0.43 to 0.27 per eV per atom."]}, "run_times": {"this_property": ["r²SCAN single point with electric field gradients (16 atoms, 9×9×9 k-mesh): 40 s on 4 vCPUs (Intel Xeon).", "r²SCAN single point with electric field gradients on a coarser k-mesh as a check (16 atoms, 7×7×7 k-mesh): 27 s on 4 vCPUs (Intel Xeon).", "r²SCAN single point (16 atoms, 7×7×7 k-mesh): 13 s on 4 vCPUs (Intel Xeon).", "Together these used 5.3 vCPU-minutes."]}}